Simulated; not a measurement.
{"material": "Na(110) on LaScO₃(001) (orthorhombic perovskite structure)", "family": "metal films on oxides and halides", "design": {"metal": "Na(110)", "substrate": "LaScO3(001)"}, "interface": "Na(110) on LaScO₃(001) (orthorhombic perovskite structure)", "metal_structure": "bcc", "model": "A clean film on a clean face, at 0 K. It is strained to a common cell with at least six of its atoms to a layer, and never to a smaller one or a multiple of that, even where the two lattices match, so it usually meets the face at many different sites. The work of adhesion is the work to part them, or twice the metal's surface energy if that is less. The contact angle follows from it by the Young–Dupré equation.", "method": "r²SCAN+rVV10 with PAW at 450 eV, in the DFT code. The learned potential PET-MAD searched for the face's reconstruction and the film's placing, and DFT relaxed the lowest that it found, with the ceramic's lower half held and the film's outer layers rigid. There is no dipole correction. Each material's crystal and surface energy, and an insulator's band edges, were calculated once beforehand, and aren't among this design's timed runs.", "check_against_measurements": {"summary": "The work of adhesion was compared with published wetting, mostly read at second hand (Harding 1970, Ogino 1973, Li 1992, Gladkikh 2015, and others). Nearly all is of liquid drops, whose works were divided by 0.78, the median ratio of the liquids' measured tensions to the calculated surface energies. On 46 pairs, changes were 0.73 J/m² off, against 0.84 for predicting none, but changes of substrate alone were no better than predicting none, and Fe, Co and Ni on silica came out about 1 J/m² too low. So the least change is supported only for a change of metal. A single contact angle, fitted to all pairs, does better, at 0.60. Pairs that reacted in the laboratory were left out, though some are allowed here, such as Ti on MgO. The angle was not scored, and the height and the barrier are unchecked. Three pairs that were found later, on Y₂O₃ and BaTiO₃, were missed by 0.4 to 0.6 J/m², and leave those figures nearly as they are. Only 16 of the listed crystals were compared, so the rest are unchecked, as are films of Sb, Bi and compounds.", "properties": {"work of adhesion": {"bar": "missed, with an error in a change of 0.73 J/m² where at most 0.45 was allowed, and 73% of signs right where 80% were needed", "least_change_taken_as_resolved": "0.8 J/m²"}}, "failed": {"a work of adhesion's change between two substrates": "an error in a change of 0.68 J/m², against a bar of 0.45 and 0.60 for predicting no change"}}, "known_limit": "The work to part is the strained film's, while the metal's surface energy is the unstrained one. The contact angle, the cap on the work of adhesion and any interface energy therefore mix the two, and may be biased where the strain changes the film's area by over 5%, as it does in this cell. The size of that bias wasn't calculated.", "caution": "Some of these results are doubtful; see the notes after them.", "work_of_adhesion_J_per_m2": 0.53, "work_to_part_J_per_m2": 0.64, "work_to_part_before_sides_relax_J_per_m2": 0.76, "work_to_part_by_PET_MAD_J_per_m2": 0.59, "given_back_as_sides_relax_J_per_m2": {"film": 0.03, "ceramic": 0.09}, "contact_angle_degrees": 0, "metal_surface_energy_J_per_m2": 0.26, "ceramic_surface_energy_mean_of_both_faces_J_per_m2": 1.52, "first_layer_above_highest_ceramic_atom_angstrom": 2.09, "first_layer_to_nearest_ceramic_atom": {"Na–O": {"least_angstrom": 2.3, "mean_angstrom": 2.62, "film_atoms": 12, "film_atoms_near_the_least": 9, "near_means_within_angstrom": 0.35}, "Na–La": {"least_angstrom": 3.65, "mean_angstrom": 3.82, "film_atoms": 12, "film_atoms_near_the_least": 10, "near_means_within_angstrom": 0.35}, "Na–Sc": {"least_angstrom": 3.37, "mean_angstrom": 3.81, "film_atoms": 12, "film_atoms_near_the_least": 4, "near_means_within_angstrom": 0.35}}, "in_the_top_angstrom_of_a_cell_of_the_bare_face": "3 O, 2 La and 2 Sc", "area_angstrom2": 139.9, "film_principal_strains": [-0.0297, -0.0412], "angle_as_laid_between_film_shortest_in_plane_bond_and_face_shortest_repeat_degrees": 34.9, "k_mesh": [3, 2, 1], "electron_barrier_with_HSE06_edges_eV": 1.54, "ceramic_HSE06_gap_on_its_mesh_eV": 5.86, "barrier_range_over_the_middle_atoms_eV": 0.37, "barrier_definition": "The bulk's HSE06 conduction edge, lined up on the electrostatic potential at the slab's middle atoms, less the slab's r²SCAN+rVV10 Fermi level. The range is the span of those atoms' line-ups. That span is between single sites of a thin, relaxed slab, and isn't the mean's error. In 173 test designs the innermost atoms alone moved the mean by at most about 0.25 eV.", "bulk_HSE06_and_r2SCAN_edges_seconds_on_16_CPUs": 309, "crystals": ["LaScO₃ is indexed in Pnma, with a = 5.776 Å, b = 8.071 Å, c = 5.665 Å, as DFT relaxed it. It started from the Crystallography Open Database's entry 1532823, which PET-MAD relaxed first."], "structure_relaxed_by_PET_MAD": {"cell_angstrom": [[5.776, 8.071, 0.0], [-11.551, 8.071, 0.0], [0.0, 0.0, 32.502]], "elements": ["O", "O", "O", "O", "O", "O", "O", "O", "O", "La", "La", "La", "Sc", "Sc", "Sc", "Sc", "Sc", "Sc", "La", "La", "La", "O", "O", "O", "O", "O", "O", "O", "O", "O", "O", "O", "O", "O", "O", "O", "O", "O", "O", "La", "La", "La", "Sc", "Sc", "Sc", "Sc", "Sc", "Sc", "La", "La", "La", "O", "O", "O", "O", "O", "O", "O", "O", "O", "O", "O", "O", "O", "O", "O", "O", "O", "O", "La", "La", "La", "Sc", "Sc", "Sc", "Sc", "Sc", "Sc", "La", "La", "La", "O", "O", "O", "O", "O", "O", "O", "O", "O", "O", "O", "O", "O", "O", "O", "O", "O", "O", "La", "La", "La", "Sc", "Sc", "Sc", "Sc", "Sc", "Sc", "La", "La", "La", "O", "O", "O", "O", "O", "O", "O", "O", "O", "Na", "Na", "Na", "Na", "Na", "Na", "Na", "Na", "Na", "Na", "Na", "Na", "Na", "Na", "Na", "Na", "Na", "Na", "Na", "Na", "Na", "Na", "Na", "Na", "Na", "Na", "Na", "Na", "Na", "Na", "Na", "Na", "Na", "Na", "Na", "Na", "Na", "Na", "Na", "Na", "Na", "Na", "Na", "Na", "Na", "Na", "Na", "Na"], "positions_angstrom": [[-2.062, 12.186, 5.5], [-7.838, 12.186, 5.5], [-2.062, 4.114, 5.5], [-7.838, 8.003, 5.502], [3.713, 8.003, 5.502], [-2.063, 8.003, 5.502], [0.271, 10.094, 5.806], [-5.505, 10.094, 5.806], [0.271, 2.022, 5.806], [-3.078, 14.129, 6.321], [2.697, 6.058, 6.321], [-3.078, 6.058, 6.321], [-6.022, 8.155, 6.372], [5.529, 8.155, 6.372], [-0.246, 8.155, 6.372], [-6.022, 12.032, 6.371], [-0.246, 3.96, 6.371], [-0.246, 12.032, 6.371], [-3.091, 10.094, 6.149], [-8.867, 10.094, 6.149], [2.684, 10.094, 6.149], [-5.626, 14.13, 6.53], [0.149, 6.058, 6.53], [-5.626, 6.058, 6.53], [-4.145, 11.828, 7.514], [1.631, 3.757, 7.514], [-4.145, 3.757, 7.514], [-4.145, 8.366, 7.516], [-9.921, 8.366, 7.516], [1.63, 8.366, 7.516], [-1.11, 11.755, 8.126], [-6.886, 11.755, 8.126], [-1.11, 3.684, 8.126], [-1.109, 8.428, 8.128], [-6.885, 8.428, 8.128], [4.666, 8.428, 8.128], [-8.427, 6.056, 8.607], [3.124, 6.056, 8.607], [-2.651, 6.056, 8.607], [-5.522, 10.093, 9.157], [0.253, 2.021, 9.157], [0.253, 10.093, 9.157], [-2.899, 8.07, 9.166], [-8.675, 8.07, 9.166], [2.876, 8.07, 9.166], [-2.899, 12.114, 9.165], [2.877, 4.042, 9.165], [-2.899, 4.042, 9.165], [-5.967, 6.056, 9.18], [-5.967, 14.127, 9.18], [-0.192, 6.056, 9.18], [-3.073, 10.092, 9.693], [-8.848, 10.092, 9.693], [2.703, 10.092, 9.693], [-4.596, 12.525, 10.339], [1.18, 4.453, 10.339], [-4.596, 4.453, 10.339], [-10.372, 7.654, 10.339], [1.18, 7.654, 10.339], [-4.596, 7.654, 10.339], [-1.721, 12.521, 10.9], [-7.498, 12.532, 10.896], [-1.721, 4.45, 10.907], [-7.497, 7.653, 10.896], [4.053, 7.652, 10.902], [-1.718, 7.652, 10.903], [-0.222, 10.085, 11.57], [-5.992, 10.091, 11.551], [-0.225, 2.026, 11.56], [-3.084, 14.127, 11.987], [2.698, 6.055, 11.984], [-3.1, 6.057, 11.99], [-5.785, 8.059, 12.011], [5.77, 8.064, 12.008], [-0.012, 8.049, 12.017], [-5.784, 12.123, 12.008], [-0.009, 4.057, 12.016], [-0.01, 12.12, 12.012], [-2.675, 10.096, 12.002], [-8.437, 10.087, 12.003], [-2.672, 2.03, 11.999], [-5.502, 14.13, 12.573], [0.302, 6.052, 12.588], [-5.512, 6.054, 12.58], [-4.052, 11.68, 13.162], [1.717, 3.588, 13.184], [-4.048, 3.598, 13.162], [-4.035, 8.497, 13.15], [-9.829, 8.512, 13.17], [1.73, 8.501, 13.168], [-1.206, 11.844, 13.734], [-6.987, 11.835, 13.712], [-1.187, 3.803, 13.763], [-1.177, 8.289, 13.773], [-6.989, 8.333, 13.723], [4.585, 8.342, 13.736], [-8.534, 6.058, 14.579], [3.12, 6.055, 14.678], [-2.8, 6.048, 14.55], [-5.822, 10.083, 14.851], [-0.049, 2.025, 14.847], [-0.066, 10.1, 14.847], [-3.045, 8.126, 14.858], [-8.812, 8.141, 14.85], [2.754, 8.154, 14.833], [-3.046, 12.045, 14.852], [2.761, 3.956, 14.838], [-3.05, 3.976, 14.86], [-5.909, 6.05, 14.869], [-5.886, 14.142, 14.862], [-0.166, 6.056, 14.877], [-2.562, 10.091, 15.418], [-8.311, 10.088, 15.452], [-2.55, 2.018, 15.433], [-4.842, 12.212, 15.838], [1.022, 4.231, 15.89], [-4.855, 4.114, 15.826], [-10.605, 7.986, 15.848], [1.025, 7.874, 15.9], [-4.851, 7.977, 15.809], [-2.774, 10.115, 17.727], [-5.444, 7.97, 18.006], [0.188, 12.179, 18.015], [-5.657, 12.212, 17.996], [-8.436, 9.99, 17.771], [-2.793, 14.153, 17.86], [-8.966, 14.146, 17.311], [-11.283, 12.015, 18.044], [-5.666, 16.084, 18.006], [0.124, 8.108, 18.027], [-14.121, 14.025, 18.054], [-8.566, 18.19, 17.747], [-2.195, 11.727, 20.905], [-2.946, 8.299, 20.957], [-4.033, 4.987, 21.126], [-5.023, 13.813, 21.103], [-5.848, 10.271, 20.956], [-6.947, 6.977, 21.008], [-8.025, 15.7, 20.763], [-8.695, 12.321, 20.81], [-9.798, 9.072, 21.044], [-10.815, 17.831, 21.031], [-11.632, 14.267, 21.055], [-12.754, 10.918, 21.01], [-4.01, 11.008, 24.026], [-4.972, 7.645, 24.026], [-0.159, 12.354, 24.026], [-6.898, 13.026, 24.026], [-7.86, 9.663, 24.026], [-3.047, 14.371, 24.026], [-9.786, 15.044, 24.026], [-10.748, 11.681, 24.026], [-5.935, 16.389, 24.026], [-1.122, 8.99, 24.026], [-13.636, 13.699, 24.026], [-8.823, 18.407, 24.026], [-2.084, 11.681, 27.002], [-3.047, 8.318, 27.002], [-4.01, 4.955, 27.002], [-4.972, 13.699, 27.002], [-5.935, 10.336, 27.002], [-6.898, 6.973, 27.002], [-7.86, 15.716, 27.002], [-8.823, 12.354, 27.002], [-9.786, 8.99, 27.002], [-10.748, 17.734, 27.002], [-11.711, 14.371, 27.002], [-12.673, 11.008, 27.002]]}, "structure_relaxed_by_DFT": {"cell_angstrom": [[5.776, 8.071, 0.0], [-11.551, 8.071, 0.0], [0.0, 0.0, 32.502]], "elements": ["O", "O", "O", "O", "O", "O", "O", "O", "O", "La", "La", "La", "Sc", "Sc", "Sc", "Sc", "Sc", "Sc", "La", "La", "La", "O", "O", "O", "O", "O", "O", "O", "O", "O", "O", "O", "O", "O", "O", "O", "O", "O", "O", "La", "La", "La", "Sc", "Sc", "Sc", "Sc", "Sc", "Sc", "La", "La", "La", "O", "O", "O", "O", "O", "O", "O", "O", "O", "O", "O", "O", "O", "O", "O", "O", "O", "O", "La", "La", "La", "Sc", "Sc", "Sc", "Sc", "Sc", "Sc", "La", "La", "La", "O", "O", "O", "O", "O", "O", "O", "O", "O", "O", "O", "O", "O", "O", "O", "O", "O", "O", "La", "La", "La", "Sc", "Sc", "Sc", "Sc", "Sc", "Sc", "La", "La", "La", "O", "O", "O", "O", "O", "O", "O", "O", "O", "Na", "Na", "Na", "Na", "Na", "Na", "Na", "Na", "Na", "Na", "Na", "Na", "Na", "Na", "Na", "Na", "Na", "Na", "Na", "Na", "Na", "Na", "Na", "Na", "Na", "Na", "Na", "Na", "Na", "Na", "Na", "Na", "Na", "Na", "Na", "Na", "Na", "Na", "Na", "Na", "Na", "Na", "Na", "Na", "Na", "Na", "Na", "Na"], "positions_angstrom": [[-2.062, 12.186, 5.5], [-7.838, 12.186, 5.5], [-2.062, 4.114, 5.5], [-7.838, 8.003, 5.502], [3.713, 8.003, 5.502], [-2.063, 8.003, 5.502], [0.271, 10.094, 5.806], [-5.505, 10.094, 5.806], [0.271, 2.022, 5.806], [-3.078, 14.129, 6.321], [2.697, 6.058, 6.321], [-3.078, 6.058, 6.321], [-6.022, 8.155, 6.372], [5.529, 8.155, 6.372], [-0.246, 8.155, 6.372], [-6.022, 12.032, 6.371], [-0.246, 3.96, 6.371], [-0.246, 12.032, 6.371], [-3.091, 10.094, 6.149], [-8.867, 10.094, 6.149], [2.684, 10.094, 6.149], [-5.626, 14.13, 6.53], [0.149, 6.058, 6.53], [-5.626, 6.058, 6.53], [-4.145, 11.828, 7.514], [1.631, 3.757, 7.514], [-4.145, 3.757, 7.514], [-4.145, 8.366, 7.516], [-9.921, 8.366, 7.516], [1.63, 8.366, 7.516], [-1.11, 11.755, 8.126], [-6.886, 11.755, 8.126], [-1.11, 3.684, 8.126], [-1.109, 8.428, 8.128], [-6.885, 8.428, 8.128], [4.666, 8.428, 8.128], [-8.427, 6.056, 8.607], [3.124, 6.056, 8.607], [-2.651, 6.056, 8.607], [-5.522, 10.093, 9.157], [0.253, 2.021, 9.157], [0.253, 10.093, 9.157], [-2.899, 8.07, 9.166], [-8.675, 8.07, 9.166], [2.876, 8.07, 9.166], [-2.899, 12.114, 9.165], [2.877, 4.042, 9.165], [-2.899, 4.042, 9.165], [-5.967, 6.056, 9.18], [-5.967, 14.127, 9.18], [-0.192, 6.056, 9.18], [-3.073, 10.092, 9.693], [-8.848, 10.092, 9.693], [2.703, 10.092, 9.693], [-4.596, 12.525, 10.339], [1.18, 4.453, 10.339], [-4.596, 4.453, 10.339], [-10.372, 7.654, 10.339], [1.18, 7.654, 10.339], [-4.596, 7.654, 10.339], [-1.709, 12.545, 10.854], [-7.486, 12.55, 10.852], [-1.708, 4.474, 10.857], [-7.485, 7.637, 10.852], [4.064, 7.635, 10.857], [-1.708, 7.635, 10.858], [-0.202, 10.087, 11.512], [-5.974, 10.09, 11.505], [-0.204, 2.022, 11.506], [-3.094, 14.127, 12.001], [2.689, 6.055, 12.009], [-3.102, 6.054, 12.007], [-5.791, 8.06, 12.017], [5.761, 8.066, 12.015], [-0.016, 8.057, 12.021], [-5.791, 12.119, 12.015], [-0.014, 4.051, 12.02], [-0.016, 12.117, 12.018], [-2.662, 10.089, 12.059], [-8.432, 10.086, 12.053], [-2.661, 2.025, 12.054], [-5.563, 14.129, 12.562], [0.235, 6.053, 12.576], [-5.567, 6.053, 12.568], [-4.037, 11.721, 13.112], [1.735, 3.632, 13.127], [-4.032, 3.65, 13.109], [-4.033, 8.463, 13.111], [-9.818, 8.474, 13.119], [1.74, 8.462, 13.116], [-1.229, 11.805, 13.698], [-7.01, 11.802, 13.678], [-1.22, 3.75, 13.706], [-1.22, 8.36, 13.71], [-7.015, 8.372, 13.681], [4.549, 8.383, 13.688], [-8.572, 6.058, 14.487], [3.038, 6.053, 14.551], [-2.801, 6.053, 14.471], [-5.854, 10.082, 14.914], [-0.084, 2.027, 14.916], [-0.098, 10.091, 14.926], [-3.076, 8.111, 14.849], [-8.847, 8.123, 14.842], [2.716, 8.135, 14.832], [-3.079, 12.064, 14.844], [2.726, 3.97, 14.839], [-3.078, 3.993, 14.847], [-5.951, 6.048, 14.875], [-5.932, 14.136, 14.868], [-0.181, 6.048, 14.885], [-2.684, 10.092, 15.357], [-8.417, 10.082, 15.389], [-2.672, 2.023, 15.361], [-4.876, 12.211, 15.788], [0.955, 4.178, 15.817], [-4.88, 4.125, 15.78], [-10.646, 7.986, 15.788], [0.953, 7.92, 15.832], [-4.882, 7.972, 15.766], [-2.805, 10.159, 17.685], [-5.384, 7.938, 18.008], [0.221, 12.193, 18.011], [-5.654, 12.249, 17.982], [-8.436, 9.983, 17.732], [-2.742, 14.162, 18.118], [-8.881, 14.181, 17.531], [-11.242, 12.023, 18.026], [-5.639, 16.076, 17.995], [0.117, 8.091, 18.008], [-14.076, 13.974, 18.243], [-8.573, 18.165, 17.698], [-2.181, 11.731, 20.899], [-2.932, 8.298, 20.936], [-4.058, 4.987, 21.175], [-5.024, 13.81, 21.113], [-5.824, 10.284, 20.901], [-6.89, 6.995, 21.065], [-8.012, 15.725, 20.755], [-8.68, 12.323, 20.805], [-9.778, 9.056, 21.002], [-10.812, 17.826, 20.989], [-11.594, 14.276, 21.055], [-12.762, 10.956, 20.932], [-4.013, 11.008, 23.974], [-4.976, 7.645, 23.974], [-0.162, 12.354, 23.974], [-6.901, 13.026, 23.974], [-7.863, 9.663, 23.974], [-3.05, 14.372, 23.974], [-9.789, 15.044, 23.974], [-10.751, 11.681, 23.974], [-5.938, 16.389, 23.974], [-1.125, 8.991, 23.974], [-13.639, 13.699, 23.974], [-8.826, 18.407, 23.974], [-2.088, 11.681, 26.95], [-3.05, 8.318, 26.95], [-4.013, 4.955, 26.95], [-4.976, 13.699, 26.95], [-5.938, 10.336, 26.95], [-6.901, 6.973, 26.95], [-7.863, 15.717, 26.95], [-8.826, 12.354, 26.95], [-9.789, 8.991, 26.95], [-10.751, 17.735, 26.95], [-11.714, 14.372, 26.95], [-12.676, 11.008, 26.95]]}, "work_of_adhesion_is_capped": "The calculated work to part is larger than the metal's own work of cohesion, so the work of adhesion is the latter. The work to part is the interface's, and a margin of under about 0.1 J/m² doesn't settle which would break first.", "notes_on_the_results": {"warnings": ["The first layer's atoms have moved sideways against one another by 0.8 Å in rms, so that layer has turned or rearranged under the rest of the film, and the results are for that structure. In PET-MAD this placing takes 0.59 J/m² to part, against a median of 0.59 for all 16."]}, "run_times": ["search of a film's placings with PET-MAD (168 atoms): 235 s on 16 vCPUs (AMD EPYC).", "r²SCAN+rVV10 relaxation of a slab, 5 runs (48 to 168 atoms): 37 to 738 s each on 16 vCPUs (AMD EPYC, Intel Xeon).", "r²SCAN+rVV10 levels of a slab (168 atoms): 142 s on 16 vCPUs (AMD EPYC)."]}